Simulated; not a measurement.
{"material": "amorphous Al₃O₃N", "defect": "interstitial N", "method": "These results are calculated by density functional theory, in the hybrid HSE06 unless a key names another functional. The film is modelled by 6 periodic cells, with no surface, which were chosen from 12 for a low energy and a wide gap. First the learned potential PET-MAD-S 1.6 quenched them from the melt at about 60 K/ps, with springs to keep hot anions from pairing. r²SCAN then aged each by keeping whichever of over 100 local disturbances lowered it, and r²SCAN+rVV10 relaxed it to zero stress. Plain r²SCAN then relaxed its atoms once more. Each site is a random hollow of a cell. The film only relaxes about the defect, and isn't melted or annealed with it. The search can move the defect by a bond or more, and to another place at each charge. Our plane-wave PAW DFT code relaxed each charge at fixed volume and spin, first in r²SCAN (500 eV) from distorted starts and from the neighbouring charges' structures, and then in HSE06 (450 eV) from the best of those, at the k-point (¼, ¼, ¼), with Γ too for the band edges. Spin–orbit coupling and zero-point motion are left out. Charged cells have Kumagai and Oba's correction, and vertical levels that of Gake et al., both in our own code, with the film's dielectric constants from perturbation theory in r²SCAN, at Γ in one to three of its cells.", "known_error": "In our tests, mostly on vacancies, H and main-group guests in oxides and nitrides, a site's thermodynamic level in HSE06 moved by 0.05 eV in VASP at the same structures (root mean square), by 0.2 in a cell four times as large, and by 0.2 with 60% more starts, which moved a mean of six sites by 0.1. Most hardly moved, and a few by 1 eV or more. Those starts moved HSE06's vertical levels by 0.4 eV, and formation energies in both HSE06 and r²SCAN by 0.2, apart from two sites in Si₃N₄. Where we compared them, HSE06's gaps of such cells lay from about 1.5 eV under measured ones (SiO₂ and AlN) to about 1 over (Nb₂O₅), so whether a level near an edge is in a real film's gap isn't settled.", "check_against_measurements": "We found no measured level of an identified defect in an amorphous nitride. In HSE06, eleven vertical levels in amorphous oxides were 0.9 eV from measured absorption, photoemission and detrapping energies (root mean square), which misses our bar of 0.6, though an absorption also has the attraction that these leave out. The error in a change was 1.2 eV, against 2.1 for predicting none. HSE06's thermodynamic levels in two silicate glasses failed against redox potentials in melts: under 80% of pairs were in order, and changes were worse than predicting none. A melt compensates each charge and these cells don't, and the errors follow the defect's charge, by about 1 eV for each unit.", "definitions": "A level is the Fermi level at which two relaxed charges are equal in energy, whatever barrier lies between them. A vertical level keeps the atoms of its first charge, and has no attraction between electron and hole. Each method's edges are its own highest filled and lowest empty levels of the same cell with nothing added. They can be tail states, and they and the film's own traps can lie on the miscoordinated atoms that a fast quench leaves. U is the level at which a charge gains an electron less that at which it loses one. It is given only at sites where every carrier is on or beside the defect, so its mean needn't be the difference of the mean levels. A carrier counts as spread if under about half of it lies in a sphere of 15 atoms' volume. So small a cell can't hold a shallow, hydrogen-like state. A state with no unpaired electron is spin-restricted. Each method has its own state of each charge, which is the lowest that it found, except that one with a spread carrier has to be 0.7 eV lower to count, and one with a carrier trapped elsewhere 0.5 eV. Charges that weren't tried can be lower, as the film itself can trap further carriers. A bond is any contact within 0.45 Å of the covalent radii's sum that no third atom bridges at over 80°. Formation energies have the Fermi level at the method's own valence edge, and exchange atoms with N₂ molecules. They leave out what the glass itself gained, where undoing the defect shows a gain. An atom's spin or share is that in its Voronoi cell.", "charges_tried": ["+1", "0", "−1", "−2", "−3"], "site": "5 of 6", "place_angstrom": [4.74, 5.68, 7.53], "the_host_cells_atoms_by_number_of_bonds_in_r2scan": {"Al": {"4": 36, "5": 11, "6": 1}, "N": {"3": 1, "4": 15}, "O": {"2": 4, "3": 42, "4": 2}}, "structure_before_relaxing_made_from_the_r2scan_host": {"lattice_angstrom": [[10.747, 0.063, -0.013], [0.063, 10.607, -0.083], [-0.013, -0.084, 10.771]], "positions_angstrom": {"Al1": [4.97, 9.15, 8.51], "Al2": [7.06, 2.81, 0.68], "Al3": [4.66, 8.44, 1.82], "Al4": [0.0, 4.82, 3.97], "Al5": [1.04, 0.52, 3.96], "Al6": [10.38, 3.43, 6.96], "Al7": [1.44, 8.41, 1.84], "Al8": [4.09, 1.99, 5.47], "Al9": [0.85, 1.63, 9.69], "Al10": [5.42, 4.84, 6.06], "Al11": [10.29, 10.41, 0.1], "Al12": [6.52, 3.32, 3.67], "Al13": [8.09, 8.86, 5.52], "Al14": [4.03, 7.39, 6.82], "Al15": [5.73, 10.06, 4.16], "Al16": [8.5, 2.11, 8.92], "Al17": [7.48, 10.3, 1.66], "Al18": [2.21, 3.86, 5.64], "Al19": [1.38, 2.98, 1.75], "Al20": [2.85, 3.93, 10.62], "Al21": [6.45, 6.98, 9.17], "Al22": [5.55, 5.58, 1.44], "Al23": [3.93, 1.57, 8.52], "Al24": [3.11, 9.58, 5.5], "Al25": [1.36, 7.62, 8.22], "Al26": [2.93, 4.55, 7.99], "Al27": [8.13, 5.8, 4.82], "Al28": [8.09, 5.38, 10.43], "Al29": [6.74, 0.98, 6.61], "Al30": [8.04, 4.92, 7.69], "Al31": [2.77, 5.56, 2.85], "Al32": [5.24, 0.34, 0.28], "Al33": [8.39, 7.1, 2.32], "Al34": [9.85, 7.68, 10.35], "Al35": [8.19, 9.63, 8.49], "Al36": [1.31, 1.1, 6.67], "Al37": [2.24, 10.04, 9.14], "Al38": [3.59, 6.93, 9.96], "Al39": [9.07, 2.25, 4.69], "Al40": [5.78, 6.73, 4.04], "Al41": [5.72, 4.04, 9.25], "Al42": [9.47, 7.08, 7.56], "Al43": [1.74, 6.68, 5.58], "Al44": [10.71, 9.27, 6.23], "Al45": [2.51, 0.35, 1.35], "Al46": [9.08, 4.17, 2.27], "Al47": [4.35, 2.81, 2.24], "Al48": [9.7, 10.02, 3.06], "N49": [9.24, 5.75, 3.33], "N50": [5.91, 3.66, 1.81], "N51": [2.95, 3.99, 1.75], "N52": [4.0, 3.32, 9.25], "N53": [6.61, 4.83, 4.68], "N54": [4.24, -0.02, 9.52], "N55": [9.12, 3.63, 8.21], "N56": [8.16, 6.39, 8.83], "N57": [1.42, 10.25, 5.49], "N58": [4.75, 7.25, 8.58], "N59": [3.85, 3.96, 6.37], "N60": [9.0, 8.8, 7.11], "N61": [6.22, 5.45, 10.39], "N62": [1.72, 5.2, 4.48], "N63": [1.32, 0.25, -0.03], "N64": [2.1, 1.23, 8.31], "O65": [7.52, 2.08, 5.53], "O66": [9.13, 9.28, 9.92], "O67": [1.01, 9.34, 7.9], "O68": [10.09, 1.07, 3.94], "O69": [2.93, 7.86, 5.21], "O70": [4.04, 9.2, 6.99], "O71": [0.74, 9.66, 2.88], "O72": [10.42, 1.7, 6.7], "O73": [3.06, 9.29, 1.68], "O74": [5.86, 9.45, 1.0], "O75": [5.13, 6.57, 5.79], "O76": [7.7, 0.71, 8.09], "O77": [1.78, 1.45, 2.58], "O78": [8.43, 8.83, 2.4], "O79": [6.71, 9.99, 5.69], "O80": [4.35, 7.02, 0.79], "O81": [6.93, 2.8, 9.66], "O82": [8.91, 5.81, 6.4], "O83": [6.84, 1.05, 0.6], "O84": [5.02, 1.48, 6.99], "O85": [0.05, 3.76, 2.51], "O86": [1.3, 4.02, 7.21], "O87": [2.51, 6.42, 7.27], "O88": [9.2, 0.27, 1.57], "O89": [2.66, 5.43, 9.67], "O90": [10.09, 3.72, 5.17], "O91": [0.35, 7.38, 6.38], "O92": [10.68, 6.99, 8.93], "O93": [6.71, 6.59, 2.32], "O94": [8.23, 2.95, 3.2], "O95": [8.49, 3.98, 0.65], "O96": [4.47, 5.87, 3.07], "O97": [2.22, 2.11, 5.33], "O98": [6.73, 0.32, 3.23], "O99": [5.18, 8.48, 3.53], "O100": [2.46, 8.22, 9.53], "O101": [0.21, 8.56, 0.61], "O102": [9.58, 9.32, 4.72], "O103": [4.84, 2.6, 3.97], "O104": [6.29, 4.57, 7.62], "O105": [1.75, 6.79, 2.25], "O106": [9.85, 1.3, 9.79], "O107": [1.32, 3.09, -0.06], "O108": [6.67, 8.85, 8.88], "O109": [7.43, 7.43, 4.73], "O110": [4.07, 1.28, 1.29], "O111": [8.97, 6.67, 0.65], "O112": [4.11, 0.18, 4.8], "N113": [4.74, 5.68, 7.53]}}, "gap_in_hse06_ev": 4.52, "gap_in_r2scan_ev": 3.7, "levels": [{"charges": "+1/0", "above_valence_edge_in_hse06_ev": 1.96, "below_conduction_edge_in_hse06_ev": 2.56, "above_valence_edge_in_r2scan_ev": 1.4}, {"charges": "0/−1", "above_valence_edge_in_hse06_ev": 2.28, "below_conduction_edge_in_hse06_ev": 2.24, "above_valence_edge_in_r2scan_ev": 1.68}, {"charges": "−1/−2", "above_valence_edge_in_hse06_ev": 3.83, "below_conduction_edge_in_hse06_ev": 0.69, "above_valence_edge_in_r2scan_ev": 2.98}, {"charges": "−2/−3", "above_valence_edge_in_hse06_ev": 2.47, "below_conduction_edge_in_hse06_ev": 2.06, "above_valence_edge_in_r2scan_ev": 1.94}, {"charges": "−1/−3", "above_valence_edge_in_hse06_ev": 3.15, "below_conduction_edge_in_hse06_ev": 1.37, "above_valence_edge_in_r2scan_ev": 2.46}], "vertical_levels": [{"from_charge": "+1", "to_charge": "0", "above_valence_edge_in_hse06_ev": 3.51, "below_conduction_edge_in_hse06_ev": 1.01}, {"from_charge": "0", "to_charge": "+1", "above_valence_edge_in_hse06_ev": 0.25, "below_conduction_edge_in_hse06_ev": 4.27}, {"from_charge": "0", "to_charge": "−1", "above_valence_edge_in_hse06_ev": 3.83, "below_conduction_edge_in_hse06_ev": 0.69}, {"from_charge": "−1", "to_charge": "0", "above_valence_edge_in_hse06_ev": 0.45, "below_conduction_edge_in_hse06_ev": 4.07}, {"from_charge": "−2", "to_charge": "−1", "above_valence_edge_in_hse06_ev": 0.4, "below_conduction_edge_in_hse06_ev": 4.12}, {"from_charge": "−2", "to_charge": "−3", "above_valence_edge_in_hse06_ev": 4.25, "below_conduction_edge_in_hse06_ev": 0.27}, {"from_charge": "−3", "to_charge": "−2", "above_valence_edge_in_hse06_ev": 1.14, "below_conduction_edge_in_hse06_ev": 3.38}], "u_by_charge_in_hse06_ev": {"0": 0.31, "−1": 1.56, "−2": -1.37}, "states_in_hse06": [{"charge": "+1", "unpaired_electrons": 2, "carriers": "on or beside the defect", "lowest_of_the_charges_tried_at_fermi_levels": "below 1.96 eV", "formation_energy_in_hse06_ev": 1.06, "formation_energy_in_r2scan_ev": 1.46, "correction_included_in_hse06_ev": 0.27, "bonds_of_the_added_N": "N at 1.26, Al at 1.92, Al at 2.06 Å", "N_atoms_that_moved_over_1.2_angstrom_and_may_have_moved_the_defect": 1, "new_bonds_between_anions": ["N61–N113 at 1.26 Å"], "atoms_with_most_spin": [{"atom": "N61", "spin": 0.8, "from_the_added_atom_angstrom": 1.3, "bonds": "N at 1.26, Al at 1.98, Al at 2.03 Å"}, {"atom": "N113", "spin": 0.8}], "other_minima": [{"uncorrected_energy_over_this_in_hse06_ev": 0.08, "unpaired_electrons": 0}], "unpaired_electrons_tried_in_either_method": [0, 2], "starts": {"HSE06": 2, "r²SCAN": 22}, "largest_force_ev_per_angstrom": 0.011, "relaxed_positions_of_atoms_that_moved_over_0.15_angstrom": {"Al6": [10.33, 3.58, 7.03], "Al21": [6.62, 7.23, 9.04], "Al22": [5.41, 5.48, 1.7], "Al28": [8.54, 5.19, 10.08], "Al30": [7.95, 5.01, 7.54], "Al33": [8.38, 7.02, 2.13], "Al35": [8.3, 9.74, 8.41], "Al41": [5.6, 3.74, 9.03], "N52": [3.88, 3.2, 9.18], "N55": [9.1, 3.86, 8.41], "N56": [8.2, 6.47, 8.64], "N61": [6.62, 5.78, 10.39], "O72": [10.34, 1.83, 6.86], "O76": [7.78, 0.81, 8.01], "O108": [6.73, 9.02, 8.78], "O111": [9.1, 6.55, 0.49], "N113": [5.6, 5.03, 10.45]}}, {"charge": "0", "unpaired_electrons": 1, "carriers": "on or beside the defect", "lowest_of_the_charges_tried_at_fermi_levels": "above 1.96 eV and below 2.28 eV", "formation_energy_in_hse06_ev": 3.02, "formation_energy_in_r2scan_ev": 2.86, "bonds_of_the_added_N": "N at 1.36, Al at 1.85, Al at 2.08, Al at 2.15 Å", "N_atoms_that_moved_over_1.2_angstrom_and_may_have_moved_the_defect": 1, "new_bonds_between_anions": ["N61–N113 at 1.36 Å"], "atoms_with_most_spin": [{"atom": "N61", "spin": 0.45, "from_the_added_atom_angstrom": 1.4, "bonds": "N at 1.36, Al at 1.89, Al at 1.94, Al at 2.24 Å"}, {"atom": "N113", "spin": 0.36}], "other_minima": [{"uncorrected_energy_over_this_in_hse06_ev": 0.07, "unpaired_electrons": 1}], "unpaired_electrons_tried_in_either_method": [1, 3], "starts": {"HSE06": 2, "r²SCAN": 30}, "largest_force_ev_per_angstrom": 0.023, "relaxed_positions_of_atoms_that_moved_over_0.15_angstrom": {"Al21": [6.62, 7.24, 9.13], "Al22": [5.44, 5.57, 1.65], "Al23": [3.81, 1.46, 8.47], "Al25": [1.56, 7.43, 8.49], "Al28": [8.27, 5.33, 10.34], "Al38": [3.88, 6.71, 10.02], "Al41": [5.56, 3.8, 9.1], "N52": [3.83, 3.18, 9.16], "N58": [4.89, 7.32, 8.58], "N61": [6.47, 5.85, 10.47], "N64": [1.99, 1.11, 8.27], "O67": [1.2, 9.07, 7.9], "O72": [10.32, 1.79, 6.61], "O80": [4.37, 7.03, 0.96], "O91": [0.25, 7.27, 6.19], "O100": [2.65, 8.1, 9.71], "O108": [6.73, 9.04, 8.84], "N113": [5.28, 5.19, 10.29]}}, {"charge": "−1", "unpaired_electrons": 0, "carriers": "on or beside the defect", "lowest_of_the_charges_tried_at_fermi_levels": "above 2.28 eV and below 3.15 eV", "formation_energy_in_hse06_ev": 5.3, "formation_energy_in_r2scan_ev": 4.54, "correction_included_in_hse06_ev": 0.14, "bonds_of_the_added_N": "N at 1.58, Al at 1.82, Al at 2.05, Al at 2.05 Å", "N_atoms_that_moved_over_1.2_angstrom_and_may_have_moved_the_defect": 1, "new_bonds_between_anions": ["N52–N113 at 1.58 Å"], "other_minima": [{"uncorrected_energy_over_this_in_hse06_ev": 0.56, "unpaired_electrons": 0}], "unpaired_electrons_tried_in_either_method": [0, 2], "starts": {"HSE06": 2, "r²SCAN": 23}, "largest_force_ev_per_angstrom": 0.01, "relaxed_positions_of_atoms_that_moved_over_0.15_angstrom": {"Al2": [6.95, 2.87, 0.59], "N51": [2.87, 3.97, 1.89], "N52": [4.11, 3.43, 8.62], "N59": [3.88, 4.02, 6.19], "O110": [4.04, 1.21, 1.44], "N113": [4.25, 2.94, 10.12]}}, {"charge": "−2", "unpaired_electrons": 1, "carriers": "on or beside the defect", "formation_energy_in_hse06_ev": 9.13, "formation_energy_in_r2scan_ev": 7.52, "correction_included_in_hse06_ev": 0.59, "bonds_of_the_added_N": "Al at 1.92, Al at 1.94, Al at 2.01, Al at 2.05, Al at 2.09 Å", "atoms_with_most_spin": [{"atom": "N113", "spin": 0.6}, {"atom": "N58", "spin": 0.19, "from_the_added_atom_angstrom": 2.3, "bonds": "Al at 1.78, Al at 1.82, Al at 1.84, Al at 1.92 Å"}], "unpaired_electrons_tried_in_either_method": [1], "starts": {"HSE06": 1, "r²SCAN": 16}, "largest_force_ev_per_angstrom": 0.043, "relaxed_positions_of_atoms_that_moved_over_0.15_angstrom": {"Al1": [4.94, 9.36, 8.43], "Al6": [10.52, 3.56, 6.97], "Al12": [6.63, 3.2, 3.85], "Al14": [4.27, 7.18, 7.17], "Al21": [6.15, 6.48, 9.16], "Al22": [5.56, 5.46, 1.54], "Al26": [3.24, 4.55, 8.02], "Al35": [8.24, 9.81, 8.41], "Al38": [3.48, 6.99, 10.09], "Al39": [9.2, 2.27, 4.83], "Al41": [5.72, 3.93, 9.12], "Al42": [9.27, 7.09, 7.64], "Al43": [1.86, 6.76, 5.52], "N50": [6.0, 3.59, 1.94], "N52": [4.01, 3.17, 9.31], "N54": [4.02, -0.02, 9.55], "N55": [9.36, 3.72, 8.3], "N56": [7.95, 6.29, 8.8], "N58": [4.8, 7.62, 8.96], "N59": [3.94, 3.8, 6.3], "N61": [6.19, 5.21, 10.51], "O69": [2.71, 7.96, 4.7], "O70": [3.99, 9.0, 6.93], "O72": [10.38, 1.84, 6.5], "O76": [8.0, 0.9, 7.88], "O86": [1.44, 4.08, 7.22], "O87": [2.57, 6.56, 7.22], "O90": [10.14, 3.87, 5.2], "O94": [8.36, 2.99, 3.31], "O100": [2.28, 8.16, 9.56], "O104": [6.56, 4.0, 7.44], "O105": [1.72, 6.72, 2.12], "O108": [6.58, 9.62, 8.62], "N113": [4.92, 5.5, 8.06]}}, {"charge": "−3", "unpaired_electrons": 0, "lowest_of_the_charges_tried_at_fermi_levels": "above 3.15 eV", "formation_energy_in_hse06_ev": 11.6, "formation_energy_in_r2scan_ev": 9.46, "correction_included_in_hse06_ev": 1.35, "bonds_of_the_added_N": "Al at 1.87, Al at 1.88, Al at 1.91, Al at 1.97, Al at 1.99 Å", "unpaired_electrons_tried_in_either_method": [0], "starts": {"HSE06": 2, "r²SCAN": 10}, "largest_force_ev_per_angstrom": 0.028, "relaxed_positions_of_atoms_that_moved_over_0.15_angstrom": {"Al1": [4.92, 9.41, 8.42], "Al6": [10.53, 3.56, 6.95], "Al10": [5.46, 4.8, 6.22], "Al12": [6.64, 3.21, 3.84], "Al14": [4.31, 7.12, 7.23], "Al21": [6.06, 6.4, 9.1], "Al23": [3.75, 1.53, 8.49], "Al25": [1.25, 7.59, 8.12], "Al26": [3.3, 4.53, 7.98], "Al30": [8.11, 4.72, 7.65], "Al32": [5.4, 0.23, -0.01], "Al35": [8.14, 9.85, 8.5], "Al38": [3.53, 7.03, 10.05], "Al39": [9.23, 2.27, 4.8], "Al41": [5.72, 3.89, 9.01], "Al42": [9.17, 7.07, 7.68], "Al43": [1.87, 6.78, 5.51], "Al45": [2.63, 0.35, 1.2], "Al47": [4.46, 2.71, 2.23], "N50": [6.02, 3.6, 1.95], "N52": [3.99, 3.16, 9.27], "N54": [3.93, -0.01, 9.53], "N55": [9.41, 3.7, 8.31], "N56": [7.89, 6.22, 8.78], "N58": [4.87, 7.72, 8.96], "N59": [3.92, 3.73, 6.23], "N60": [8.83, 8.78, 7.19], "N61": [6.14, 5.18, 10.5], "N64": [1.91, 1.25, 8.25], "O65": [7.51, 2.09, 5.36], "O69": [2.68, 7.98, 4.65], "O70": [4.01, 8.99, 6.91], "O72": [10.35, 1.84, 6.46], "O75": [4.98, 6.6, 5.71], "O76": [7.99, 0.9, 7.85], "O84": [4.96, 1.34, 7.02], "O86": [1.45, 4.08, 7.17], "O87": [2.56, 6.6, 7.21], "O90": [10.15, 3.87, 5.18], "O92": [10.51, 7.01, 8.9], "O94": [8.38, 2.99, 3.29], "O100": [2.27, 8.16, 9.51], "O103": [4.91, 2.44, 3.97], "O104": [6.67, 3.77, 7.38], "O105": [1.72, 6.72, 2.09], "O108": [6.47, 9.97, 9.02], "O110": [4.18, 1.23, 1.2], "N113": [4.97, 5.41, 7.96]}}]}